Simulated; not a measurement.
{"formula": "Rb2K3AgBr6", "space_group": "C2/m", "property": "spin–orbit splittings at the band edges", "method": {"name": "r²SCAN with spin–orbit coupling", "program": "dft", "known_error": "In our tests on 11 semiconductors with no atom heavier than tellurium, r²SCAN's split-off energies were typically 5% under the measured ones (in Carrier and Wei, arXiv:cond-mat/0403409), while its gaps are usually too narrow, and its spin splittings have had only one test against measurement (Sakano et al., arXiv:1205.3005)."}, "notes": ["The bands, and so the gap, were made self-consistent with spin–orbit coupling, with no atom moved.", "The crystal has an inversion, which with time reversal keeps every level twofold, so no band's spins are split.", "Coordinates of k are in the reciprocal axes of the conventional cell.", "The remaining notes are on the crystal's structure and ground state.", "r²SCAN+rVV10 puts Cu's and Ag's filled d levels too high, so such a compound's gap is typically 1 to 2 eV too narrow, and can close."], "values": {"r²SCAN_gap_without_the_coupling_eV": 3.49, "r²SCAN_gap_with_the_coupling_eV": 3.46, "valence_top_at": "zone-boundary point k = (0, 0, 0.5)", "conduction_bottom_at": "Γ", "valence_spin_splitting_meV": 0, "valence_spin_splitting_coefficient_α_eV_Å": 0, "conduction_spin_splitting_meV": 0, "conduction_spin_splitting_coefficient_α_eV_Å": 0}, "structure": {"cell": {"a": 8.012, "b": 13.866, "c": 7.906, "beta": 109.48}, "sites": [["Rb", "4g", 0, 0.1672, 0], ["K", "2c", 0, 0, 0.5], ["K", "4h", 0, 0.3295, 0.5], ["Ag", "2b", 0, 0.5, 0], ["Br", "4i", 0.291, 0, 0.2292], ["Br", "8j", 0.2599, 0.155, 0.7488]], "relaxed_in": "r²SCAN+rVV10", "starting_structure": "a calculated one from the Alexandria database"}, "ground_state": {"method": "r²SCAN+rVV10", "program": "dft", "energy_above_hull_meV_per_atom": 46, "magnetic_order": "none"}, "notes_on_the_results": {"notes": ["Without the coupling, neither edge is a threefold level that lies clear of the other bands, so no split-off energy is given."]}, "run_times": {"this_property": ["r²SCAN single point, 2 runs (12 atoms): 11 s (3×3×3 k-mesh) and 25 s (96 k-points) on 4 vCPUs (Intel Xeon).", "r²SCAN single point with band energies, 2 runs (12 atoms, 3×3×3 k-mesh): 6 s (bands at 43 k-points) and 15 s (bands at 81 k-points) on 16 vCPUs (Intel Xeon).", "r²SCAN single point with band energies (12 atoms, 3×3×3 k-mesh, bands at 15 k-points): 14 s on 4 vCPUs (Intel Xeon).", "r²SCAN+SOC single point with band energies (12 atoms, 3×3×3 k-mesh, with a search for the band edges over many further k-points): 27 s on 16 vCPUs (Intel Xeon).", "Together these used 16 vCPU-minutes."]}}